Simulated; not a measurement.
{"formula": "Sc3Ge", "space_group": "P4_2/n", "property": "electric field gradients and quadrupole couplings", "method": {"name": "r²SCAN", "program": "dft", "known_error": "In our tests on 74 crystals, none a known magnet or with a U, 83 quadrupole couplings lay typically 10% from the measured ones, but small ones can be far off, and in four salts with nearly degenerate d orbitals Fe's Mössbauer splittings were mostly 1.6 to 3 times too large."}, "notes": ["The gradients are for atoms at rest. Vzz is the tensor's principal value of largest size. A coupling is the size of eQVzz/h, for the isotope's tabulated quadrupole moment Q (Stone, IAEA, INDC(NDS)-0833, 2021). A site's number counts its element's sites in the structure's order.", "The gradients are those of the magnetic state, whose order, uneven filling of the orbitals or slight distortion can give a site a gradient or an asymmetry that the structure's symmetry forbids. Where it makes a site's atoms differ, the largest is given. An NQR line leaves out the hyperfine field of that order, which would split it."], "caution": "Some of these results are doubtful; see the notes after them.", "values": {"sites": {"Sc1": {"Vzz_1e21_V_per_m2": -1.79, "asymmetry": 0.4, "Vzz_axis": "at 22° to its shortest bond (to Ge)", "isotope": "45Sc", "quadrupole_coupling_size_MHz": 9.51, "highest_NQR_line_MHz": 2.0}, "Sc2": {"Vzz_1e21_V_per_m2": -2.0, "asymmetry": 0.6, "Vzz_axis": "at 61° to its shortest bond (to Ge)", "isotope": "45Sc", "quadrupole_coupling_size_MHz": 10.6, "highest_NQR_line_MHz": 2.19}, "Sc3": {"Vzz_1e21_V_per_m2": 2.19, "asymmetry": 0.47, "Vzz_axis": "at 85° to its shortest bond (to Ge)", "isotope": "45Sc", "quadrupole_coupling_size_MHz": 11.6, "highest_NQR_line_MHz": 2.44}, "Ge": {"Vzz_1e21_V_per_m2": -2.31, "asymmetry": 0.35, "isotope": "73Ge", "quadrupole_coupling_size_MHz": 11.0, "highest_NQR_line_MHz": 1.81}}}, "structure": {"origin_choice": 2, "cell": {"a": 11.121, "c": 5.671}, "sites": [["Sc", "8g", 0.0355, 0.5829, 0.2299], ["Sc", "8g", 0.1107, 0.2116, 0.0292], ["Sc", "8g", 0.136, 0.6653, 0.7168], ["Ge", "8g", 0.0491, 0.2016, 0.5332]], "relaxed_in": "r²SCAN", "starting_structure": "a calculated one from the Alexandria database"}, "ground_state": {"method": "r²SCAN", "program": "dft", "energy_above_hull_meV_per_atom": 41, "magnetic_order": "ferromagnetic", "kind_of_order_is_decided_in_this_method": false}, "notes_on_the_results": {"notes": ["At Ge, a coarser mesh of k-points may change the gradient by up to a quarter, or by 0.04 × 10²¹ V/m² where it is small.", "The remaining notes are on the crystal's structure and ground state.", "The magnetic order is undecided, since the lowest states are too close to rank with confidence. DFT often gives a metal weak moments that the real one lacks, so this one's may not be real."]}, "run_times": {"this_property": ["r²SCAN single point with electric field gradients, 2 runs (32 atoms, spin-polarised): 54 s (72 k-points) and 2.5 min (160 k-points) on 16 vCPUs (AMD EPYC)."]}}